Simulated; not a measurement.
{"formula": "InPS4", "space_group": "I-4", "property": "point defect", "of": {"defect": "Sn on In's site"}, "method": {"name": "r²SCAN supercell at one k-point, searched from several starting structures in PBEsol, corrected for its size, and set against HSE06's band edges", "program": "VASP 6.6.1, with our DFT code for the band edges and the permittivity, and pydefect 0.10.1 for the correction", "known_error": "Twenty donors' levels were 0.15 eV from measured ones on average, but the seven deeper than 0.1 eV were 0.4 off and the worst 1.4; formation energies were 0.5 eV off for Schottky and Frenkel pairs, nearly all in halides, and a like calculation of neutral oxygen vacancies was 0.8 eV off."}, "notes": ["Charges from +1 to −1 were calculated, in a supercell of 48 atoms whose images lie 11.5 Å apart. There, at one mean-value k-point, away from Γ, VASP relaxed eight defect structures with PBEsol, and then, with r²SCAN, the best at each charge that the defect held. A relaxation stops, often at its first step in the second functional, once it is predicted to gain under 4 meV more in the first or 8 meV in the second, and that gain is counted. One that runs out of steps may have up to 50 meV left. The size correction (after Kumagai and Oba) uses a static permittivity of 7.6 to 10.1 by axis.", "The remaining notes are on the crystal's structure and ground state.", "The gap in r²SCAN is typically 20 to 30% too narrow, by our tests."], "caution": "Some of these results are doubtful; see the notes after them.", "structure": {"cell": {"a": 5.757, "c": 9.043}, "sites": [["In", "2a", 0, 0, 0], ["P", "2c", 0, 0.5, 0.25], ["S", "8g", 0.1953, 0.2688, 0.3693]], "relaxed_in": "r²SCAN", "starting_structure": "a measured one from the Crystallography Open Database"}, "values": {"host_band_gap_eV": 3.5, "stable_charges": [1, -1], "further_charges_may_be_stable": true, "transition_levels": [{"charges": "+1/-1", "above_valence_band_eV": 1.85, "below_conduction_band_eV": 1.64}], "formation_energy_with_fermi_level_at_valence_band_top_eV": {"+1": -0.88, "0": 0.98, "-1": 2.83}, "formation_energy_with_fermi_level_in_mid_gap_eV": 0.87, "growth_for_these_energies": {"favours_the_defect": "most", "chemical_potentials_from_elements_at_0_K_eV": {"Sn": -1.48, "In": -2.04}, "in_equilibrium_with": ["elemental S", "solid In₄(P₂S₆)₃ from the Materials Project", "solid SnS₂ from the Materials Project"]}, "capture_of_a_carrier": {"charge_before": -1, "captures": "hole", "zero_phonon_line_eV": 1.85, "relaxation_energy_eV": 0.76, "mean_phonon_energy_meV": 23, "huang_rhys_factor": 33.2, "classical_barrier_to_nonradiative_capture_eV": 0.39, "emission_peak_if_radiative_eV": 1.09, "emission_width_at_300_K_eV": 0.48}}, "ground_state": {"method": "r²SCAN", "program": "our DFT code", "energy_above_hull_meV_per_atom": 0, "magnetic_order": "none"}, "notes_on_the_results": {"notes": ["Aligned by the mean electrostatic potential, HSE06's valence-band top lies 0.42 eV below r²SCAN's, and its conduction-band bottom 0.18 eV above r²SCAN's, whose gap is 2.89 eV with the supercell's settings. Unless it is said below, a deep level stays put while those edges move, so its depth changes by that edge's shift.", "The level (+1/−1) takes more than one electron at once, but there the charge 0 lies 0.00 eV higher, so near that a negative U isn't shown.", "At a charge of +1, it has 4 S at 2.46 Å, where In had 4 S at 2.50 Å. At a charge of −1, it has 4 S at 2.63 to 3.09 Å, where In had 4 S at 2.50 Å, and lies 0.6 Å off the site, and 2 S atoms have moved 0.7 to 0.9 Å away from the defect's site.", "At a charge of −1 the defect can capture a hole from the valence-band top, which frees 1.85 eV. The atoms then move, by 8.3 amu^½ Å in mass-weighted distance, and give 0.76 eV to phonons, so the emission peaks at 1.09 eV. Of that relaxation, 0.13 eV is the correction for the cell's size, mostly for the ions' polarisation beyond it. The motion and its forces are only those within the cell. By the forces that set off that motion, the phonons' mean energy is 23 meV, and so the Huang–Rhys factor is 33. That makes the band 0.31 eV wide at half its height in the cold, and 0.48 eV at 300 K. The two states' parabolas cross 0.39 eV up, which is the classical barrier to capture without light. Any error in HSE06's gap passes into these energies. This capture is at the level (0/−1), 1.85 eV above the valence-band top and 1.65 eV below the conduction-band bottom. That isn't among the levels above, since the state at a charge of 0 misses being stable by 0.00 eV where it comes nearest. In that state, with one unpaired electron and 68% of the atoms' spin on one Sn and two S, it has 4 S at 2.59 to 2.66 Å, where In had 4 S at 2.50 Å, and lies 0.3 Å off the site. Stiff modes rule the phonons' mean energy, so the Huang–Rhys factor is a lower bound. In our tests in GaN, this method's emission peaks were 0.15 to 0.9 eV too low.", "With the Fermi level less than 0.88 eV above the valence-band top, or less than 0.67 eV below the conduction-band bottom, its energy is below zero, so it would form until it had pushed the Fermi level back.", "Only the nearest neighbours are listed, so longer bonds may be left out. HSE06 often makes so wide a gap too narrow, by a few tenths of an eV or, in the widest, by over 2 eV, so levels may lie further from one edge or both than is given, and one just inside the true gap may be missed. The edges' error also passes into the formation energies of charged states, and of those with a shallow or localised carrier.", "The remaining notes are on the crystal's structure and ground state.", "Learned potentials relaxed some other structures of this formula and put them higher, and DFT didn't calculate them, so one may still be lower."]}, "run_times": {"this_property": ["Our DFT code, r²SCAN single point (6 atoms, 4×4×4 k-mesh): 6 s on 4 vCPUs (AMD EPYC).", "Our DFT code, HSE06 single point with band energies (6 atoms, 4×4×4 k-mesh, bands at 1 k-point): 15 s on 16 vCPUs (AMD EPYC).", "Our DFT code, r²SCAN single point with band energies (6 atoms, 5×5×5 k-mesh, bands at 4 k-points): 7 s on 4 vCPUs (AMD EPYC).", "Our DFT code, r²SCAN DFPT Γ-point phonons, permittivity and Born charges with their ground state (6 atoms, 5×5×5 k-mesh, further k-points of its own for the field's response): 17 s on 16 vCPUs (AMD EPYC).", "pydefect, finite-size charge corrections, 8 runs: 2 s each on 4 vCPUs (AMD EPYC), summing to 16 s.", "Its runs, timed or not, include those on the perfect crystal, and any on an element, but not those behind its hull of competing phases."]}}